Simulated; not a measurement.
{"formula": "MnWO3", "space_group": "R-3", "property": "band gap", "method": {"name": "HSE06, without phonons or spin–orbit coupling", "program": "dft", "known_error": "In our tests on 44 magnetic insulators of 3d metals, HSE06 missed the measured gap, mostly an edge of absorption, by 0.7 eV on average, and was usually too wide."}, "notes": ["Those differ slightly, which adds to the error of any difference between the runs, and can by itself fail a check.", "Spin–orbit coupling, which is left out, may change this gap.", "An atomic sphere holds only a third to three quarters of a 4d or 5d ion's spin.", "Coordinates of k are in the reciprocal axes of the conventional cell.", "The remaining notes are on the crystal's structure and ground state.", "The gap in r²SCAN+U may be too narrow, but a U on Mo or W can also open a gap in a crystal that is really a metal.", "The magnetic orders were compared without spin–orbit coupling, which is strong on W, and can change which is lowest.", "r²SCAN+U can choose the wrong magnetic order, or give one to a crystal that really has none."], "caution": "Some of these results are doubtful; see the notes after them.", "structure": {"cell": {"a": 5.274, "c": 14.649}, "sites": [["Mn", "6c", 0, 0, 0.1366], ["W", "6c", 0, 0, 0.3445], ["O", "18f", 0.015, 0.3105, 0.2543]], "relaxed_in": "r²SCAN+U (U = 1.7 eV on Mn and 3 eV on W)", "starting_structure": "a calculated one from the Open Quantum Materials Database"}, "values": {"band_gap_eV": 0.64, "gap_type": "direct", "valence_top_at": "Γ", "conduction_bottom_at": "Γ", "least_direct_gap_eV": 0.64, "band_gap_with_spin_orbit_eV": null, "sizes_of_the_largest_moments_within_atomic_spheres_μB": {"Mn": 4.11, "W": 0.89}}, "ground_state": {"method": "r²SCAN+U", "program": "dft", "energy_above_hull_meV_per_atom": 140, "band_gap_eV": 1.25, "band_gap_with_spin_orbit_eV": 1.17, "magnetic_order": "ferrimagnetic"}, "notes_on_the_results": {"notes": ["Both edges belong to the minority spin.", "The valence bands are as high at a point near k = (0.13, 0, 0.71), to within 0.01 eV.", "HSE06 can hold up moments and open a false gap in a compound of a 4d or 5d metal that is really a metal, as many ruthenates and molybdates are.", "HSE06 with spin–orbit coupling isn't set up here for magnets. The change that the coupling makes in r²SCAN+U would leave a gap of 0.57 eV, but what it does to this partly filled shell there needn't hold in HSE06.", "The remaining notes are on the crystal's structure and ground state.", "The lowest calculated mixture of competing phases rests on the fitted energy of W, with which that metal's compounds are usually off by 0.1 eV for each of its atoms, and seldom by over 0.3. Alloys and other metal-rich compounds of W are left out in r²SCAN+U, and one of them might lower the mixture.", "A U works against bonds between atoms of Mo or W, and favours moments in their place: in our tests with r²SCAN, it removed the pairs of MoO₂'s measured structure, and took the real La₂Mo₂O₇ from 9 to 67 meV per atom above the hull. Here such atoms have moments and lie near enough to bond, so those moments, the structure and any gap may be false, and the crystal may seem more stable than it is."]}, "run_times": {"this_property": ["HSE06 single point with band energies (10 atoms, 4×4×4 k-mesh, bands at 1 k-point, spin-polarised): 25 s on 16 vCPUs (AMD EPYC).", "PBEsol+U single point, 2 runs (10 atoms, 25 k-points, spin-polarised): 5 s each on 4 vCPUs (AMD EPYC).", "PBEsol+U search for the lowest filling of the orbitals (10 atoms, 25 k-points, spin-polarised, light settings): 23 s on 4 vCPUs (AMD EPYC).", "HSE06 single point with band energies (10 atoms, 4×4×4 k-mesh, bands at 1 k-point, spin-polarised): 41 s on 16 vCPUs (AMD EPYC).", "Together these used 20 vCPU-minutes."]}}